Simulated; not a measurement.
{"formula": "Tl2U2TiS6", "space_group": "C2/m", "property": "magnetic ground state among collinear orders", "method": {"name": "r²SCAN+rVV10", "program": "dft", "known_error": "On compounds of Ce, Yb and the actinides in our tests, it told rightly whether a magnet has a net moment or is an antiferromagnet in 29 of 41, and gave moments to 30 of 43 that have no magnetic order. Its competing phases and elements may have used any of our builds. Put on one zero, their energies agreed within 0.13 meV per atom in nine of ten, but about one magnetic run in fifty ended in another state."}, "notes": ["The moments are spins alone, and a site's is that within a sphere whose radius is about 0.4 of its atom's shortest bond.", "A label such as S1 counts that element's sites, in the structure's order.", "The values with spin–orbit coupling rest on a further run, with no atom moved and the spins started along c. All the others leave it out. A small change in an actinide's spin doesn't show that the coupling matters little.", "The polarisation is averaged over about 0.1 eV.", "A partly filled 5f shell has several states in r²SCAN, and a calculation can end in one that is up to 0.1 eV per atom above the lowest, with another gap and another ranking of the magnetic orders.", "The moments on uranium are the spins alone, without the orbital moment, which opposes the spin and is usually as large or larger. The real moments on uranium, and their order, may be quite different, or they may vanish.", "Without a U, r²SCAN+rVV10 can turn an insulating sulfide or selenide with moments into a metal, as r²SCAN did GaV₄S₈ in our tests, though most such metals had no gap in HSE06 either.", "r²SCAN+rVV10 can give a metal moments that are too large, or that the real one lacks, and can choose the wrong order."], "caution": "Some of these results are doubtful; see the notes after them.", "structure": {"cell": {"a": 6.765, "b": 11.455, "c": 7.824, "beta": 106.85}, "sites": [["Tl", "4g", 0, 0.1705, 0], ["U", "4h", 0, 0.3327, 0.5], ["Ti", "2c", 0, 0, 0.5], ["S", "4i", 0.2438, 0, 0.306], ["S", "8j", 0.2245, 0.1558, 0.6952]], "relaxed_in": "r²SCAN+rVV10", "starting_structure": "a calculated one from the Alexandria database"}, "values": {"magnetic_order": "ferromagnetic", "kind_of_order_is_decided_in_this_method": false, "net_moment_μB_per_formula_unit": 6.0, "magnetisation_T": 0.24, "site_moments_μB": {"U": 2.16, "Ti": 0.88, "S1": -0.05, "S2": -0.05}, "spin_polarisation_at_fermi_level_percent": 100, "whole_band_gap_of_the_insulating_spin_eV": 2.3, "with_spin_orbit": {"sizes_of_spin_moments_μB": {"U": 2.01, "Ti": 0.91}, "net_spin_moment_μB_per_formula_unit": 5.76}, "without_it_on_the_same_k_points": {"sizes_of_spin_moments_μB": {"U": 2.16, "Ti": 0.88}, "net_spin_moment_μB_per_formula_unit": 6.0}, "list_of_orders": [{"order": "parallel spins", "energy_meV_per_magnetic_atom": 0}, {"order": "spins opposed in none of the Ti–U pairs at 3.81 Å, none of the U–U pairs at 3.83 Å, none at 3.88 Å and all at 7.80 Å", "energy_meV_per_magnetic_atom": 0.8}, {"order": "spins opposed in none of the Ti–U pairs at 3.81 Å, none of the U–U pairs at 3.83 Å, half at 3.88 Å and none at 7.80 Å", "energy_meV_per_magnetic_atom": 25}, {"order": "spins opposed in all of the Ti–U pairs at 3.81 Å, all of the U–U pairs at 3.83 Å, half at 3.88 Å and half at 7.80 Å (0.5 μB on Ti)", "energy_meV_per_magnetic_atom": 68}]}, "ground_state": {"method": "r²SCAN+rVV10", "program": "dft", "energy_above_hull_meV_per_atom": 75}, "notes_on_the_results": {"notes": ["By their coarse meshes of k-points, the list's energies can be several meV off.", "The magnetic order is undecided, since the lowest states are too close to rank with confidence. One of them has opposed spins and no net moment, and the values are for another.", "This is the lowest state found from 13 collinear starts. The list's distances and energies, per U or Ti atom, are from rougher runs with fewer k-points, on the structure relaxed from parallel spins. With the full k-points, and relaxed only where that promised a gain, the best other state lies 0.7 meV per U or Ti atom higher. The list leaves out further states, from +58 up.", "It is a half-metal, with its gap in the minority spin. r²SCAN puts the filled 5f levels of uranium too high and the empty ones too low, which can close a gap, and then makes its magnetic order and spin polarisation unreliable."]}}